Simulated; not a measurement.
{"material": "A free film of monoclinic (P2₁/c) HfO2 with (110) faces, 12 layers of cations thick, at its crystal's own lattice, bare", "series": ["A free film of monoclinic (P2₁/c) HfO2 with (110) faces, at its crystal's own lattice, bare. What changes is the thickness.", "A free film of HfO2 with faces that come from the fluorite cube's {110}, 12 layers of cations thick, at its crystal's own lattice, bare. What changes is the phase and its face.", "A free film of a compound in the phase monoclinic (P2₁/c) with (110) faces, 12 layers of cations thick, at its crystal's own lattice, bare. What changes is the compound."], "method": "Plane-wave PAW DFT in VASP 6.6.1, with static nuclei and a 600 eV cutoff, on a neutral periodic film of Hf24O48 with 14 Å of vacuum and a dipole correction. It was cut from the crystal's r²SCAN+rVV10 structure (indexed on a cell of 5.087, 5.183 and 5.249 Å at 90.0°, 99.3° and 90.0°), with a face of 5.249 × 7.262 Å at 96.5°. Energies are on a 2×1 k-mesh that is shifted off Γ. Levels are on a 2×2 one with Γ, which can miss a band's edge, and so are HSE06's energies, as differences from r²SCAN+rVV10's. One-shot HSE06 is HSE06's energy and levels on r²SCAN+rVV10's orbitals, without self-consistency. There is no vibrational energy, substrate or electrode. The learned potential PET-MAD, with an electrostatic term of ours, relaxed 408 arrangements of a face on 2 cuts of the crystal, with the inside held, and then 21 whole films. It also relaxed 1 start made from the forms that like films take at another thickness or strain, in a smaller cell or in a like compound. With steps from PET-MAD, r²SCAN+rVV10 relaxed 1 structure. No larger cell was searched, and no other phase unless this film or a like one fell into it. Every atom was free, with no symmetry. The other functionals' values are single points on that structure and on its crystal's. By our own marks, a film keeps its phase if at most a twentieth of its middle layers' bonds break, as few are new, and as vectors they lie within 0.42 Å of the crystal's on average. A bond that moves by over 1.2 Å counts as broken.", "known_errors": ["r²SCAN+rVV10's bare surface energies, as means over Wulff shapes, against 17 measured on oxides, nearly all by calorimetry on powders: 28% off on average (our mark is 25%), and 7 are too large in size; the changes between them are 79% off (mark 50%), and 37 of 49 go the right way. This missed our marks. The measurements disagree too: monoclinic ZrO2 has 3.45 J/m² by its heat of solution (Radha et al., 2009), and 1.93 by that of adsorbing water (Drazin and Castro, 2015).", "r²SCAN+rVV10's shifts of the outer atoms, against 18 from diffraction on TiO2, Al2O3, MgO and ZnO: 64% off on average (our mark is 40%), and 12 are too large in size; 16 of 18 have the right sign. This missed our marks.", "The crystals' ionisation energies in HSE06, one-shot or self-consistent, against 9 from photoemission on oxides and GaN: 7% off on average (our mark is 10%), and 3 are too large in size; the changes between them are 71% off (mark 50%), and 24 of 27 go the right way. This missed our marks.", "A search with twice the effort, from another seed, found a lower form, by over 0.02 J/m², in 0 of 40 bare films that keep their phase. The largest gain was 0.00 J/m², or 0% of their mean surface energy.", "The records give the forms so found, but a film with no such start may have missed as much.", "In PBEsol, Quantum ESPRESSO's energies for each area differ from VASP's by 1.1% on average, in 82 of our bare films.", "On average over the 348 of our bare HfO2 films that had both, one-shot HSE06 differs from self-consistent HSE06 by 0.3% in the energy for each area, +0.05 eV (+0.6%) in the ionisation energy and +0.13 eV (+2.5%) in the gap.", "Another code, our DFT code, with its own PAW files, puts the polar, antipolar and tetragonal crystals' r²SCAN+rVV10 energies over the monoclinic's within 2.1 meV per cation of VASP's, and within 3.5%."], "thickness_at_the_crystal's_density_nm": 2.16, "r²SCAN+rVV10_phase": "Of the 78 bonds that its middle has as cut, it has broken 0, and it has made 0 new. As vectors they lie 0.02 Å from the crystal's. The coordination there is 6.8. So it keeps its phase.", "energies": {"about": "The film's energy over that of its crystal, for the area of its two faces, so it's their mean.", "surface_energy_J_per_m2": {"r²SCAN+rVV10": 1.904, "r²SCAN": 1.664, "PBEsol": 1.532, "LDA": 1.723, "one-shot HSE06": 1.516, "spread_as_percent_of_the_main_value": 20}, "the_compound's_usual_phase": "monoclinic (P2₁/c)", "the_film's_energy_over_that_phase's_crystal_meV_per_cation": {"r²SCAN+rVV10": 375.0, "r²SCAN": 327.8, "PBEsol": 301.8, "LDA": 339.4, "one-shot HSE06": 298.7}}, "r²SCAN+rVV10_stress": {"about": "The film's stress beyond its crystal's, as the mean of its two faces. It's positive where a face would shrink, and x is along the cell's first axis.", "surface_stress_N_per_m": {"xx": -2.37, "yy": 1.7, "xy": 0.26}}, "levels_eV": {"the_top's_vacuum_over_the_bottom's": {"r²SCAN+rVV10": 0.0, "r²SCAN": 0.0, "PBEsol": 0.0, "LDA": 0.0}, "about_the_edges": "Against the vacuum beside each face. The film's own edges are its last filled and first empty levels, wherever in the film they lie. The crystal's edges are those of the bulk, placed by the mean potential at the middle layers' cations, so they leave out surface states and confinement.", "the_film's_own_edges": {"r²SCAN+rVV10": {"top": {"ionisation_energy": 6.08, "electron_affinity": 1.77}, "bottom": {"ionisation_energy": 6.08, "electron_affinity": 1.77}, "gap": 4.31}, "one-shot HSE06": {"top": {"ionisation_energy": 6.83, "electron_affinity": 1.51}, "bottom": {"ionisation_energy": 6.83, "electron_affinity": 1.51}, "gap": 5.32}}, "the_crystal's_edges": {"r²SCAN+rVV10": {"top": {"ionisation_energy": 6.22, "electron_affinity": 1.66}, "bottom": {"ionisation_energy": 6.22, "electron_affinity": 1.66}, "gap": 4.56}, "one-shot HSE06": {"top": {"ionisation_energy": 6.95, "electron_affinity": 1.2}, "bottom": {"ionisation_energy": 6.95, "electron_affinity": 1.2}, "gap": 5.75}}}, "r²SCAN+rVV10_structure": {"about": "Coordinations are Hoppe's effective ones, with their weighted bond lengths. An anion's charge is Bader's, with its hydrogens'. A face's anions are those down to 1.2 Å under its outer layer of cations.", "space_group_within_0.05_A": "P-1", "its_cut_leaves_two_like_faces": true, "the_crystal": {"coordination": 6.8, "bond_A": 2.125, "bader_charge_e": 2.65, "anions": ["4 O on 3 cations at 2.08 Å, -1.30 e", "4 O on 4 cations at 2.19 Å, -1.35 e"]}, "layers_of_cations_from_the_top": {"coordination": [5.3, 6.5, 6.7, 6.7, 6.8, 6.8, 6.8, 6.8, 6.7, 6.7, 6.5, 5.3], "bond_A": [2.063, 2.122, 2.117, 2.124, 2.124, 2.125, 2.125, 2.124, 2.124, 2.117, 2.122, 2.063], "bader_charge_e": [2.58, 2.63, 2.65, 2.65, 2.65, 2.65, 2.65, 2.65, 2.65, 2.65, 2.63, 2.58]}, "spacings_between_them_A": [1.26, 2.249, 1.441, 2.134, 1.489, 2.115, 1.489, 2.134, 1.44, 2.249, 1.26], "their_changes_from_the_crystal's_percent": [-16.2, 7.0, -4.2, 1.5, -1.0, 0.6, -1.0, 1.5, -4.2, 7.0, -16.2], "each_face's_anions_and_any_foreign_ones_inside": {"top": ["1 O on 2 cations at 1.98 Å, -1.25 e", "4 O on 3 cations at 2.10 Å, -1.31 e"], "bottom": ["1 O on 2 cations at 1.98 Å, -1.25 e", "4 O on 3 cations at 2.10 Å, -1.31 e"]}, "cell_A": [[5.249, 0.0, 0.0], [-0.822, 7.215, 0.0], [0.0, 0.0, 34.2]], "fractional_positions": {"O": "0.2012 0.4865 0.7946; 0.7274 0.5021 0.7927; 0.3293 0.8930 0.7906; 0.8514 0.9822 0.7837; 0.5867 0.2237 0.7518; 0.1005 0.2919 0.7350; 0.7302 0.7116 0.7331; 0.2239 0.7003 0.7298; 0.3058 0.0047 0.6916; 0.8088 0.0182 0.6891; 0.4453 0.4109 0.6867; 0.9590 0.4953 0.6685; 0.6578 0.7337 0.6484; 0.1723 0.8265 0.6299; 0.8167 0.2143 0.6268; 0.3184 0.2215 0.6253; 0.3861 0.5224 0.5857; 0.8883 0.5325 0.5839; 0.5340 0.9196 0.5811; 0.0489 0.0131 0.5617; 0.7376 0.2485 0.5437; 0.2521 0.3429 0.5244; 0.8983 0.7293 0.5216; 0.3997 0.7383 0.5199; 0.4680 0.0388 0.4801; 0.9694 0.0478 0.4784; 0.6156 0.4342 0.4756; 0.1302 0.5286 0.4563; 0.8189 0.7640 0.4383; 0.3338 0.8576 0.4189; 0.9798 0.2446 0.4161; 0.4820 0.2548 0.4143; 0.5496 0.5556 0.3747; 0.0512 0.5629 0.3733; 0.6959 0.9506 0.3701; 0.2104 0.0435 0.3516; 0.9090 0.2818 0.3315; 0.4227 0.3664 0.3133; 0.0595 0.7590 0.3109; 0.5625 0.7726 0.3084; 0.6443 0.0770 0.2702; 0.1381 0.0656 0.2669; 0.7678 0.4853 0.2650; 0.2816 0.5536 0.2482; 0.0169 0.7950 0.2163; 0.5391 0.8842 0.2094; 0.1410 0.2751 0.2073; 0.6672 0.2907 0.2054", "Hf": "0.9130 0.2692 0.7835; 0.0083 0.7266 0.7797; 0.4488 0.4756 0.7471; 0.5269 0.9439 0.7424; 0.9966 0.7736 0.6819; 0.0907 0.2436 0.6760; 0.5359 0.9859 0.6396; 0.6204 0.4587 0.6341; 0.0813 0.2869 0.5772; 0.1709 0.7601 0.5717; 0.6160 0.5016 0.5338; 0.7041 0.9749 0.5281; 0.1637 0.8023 0.4719; 0.2518 0.2755 0.4662; 0.6970 0.0170 0.4283; 0.7866 0.4902 0.4228; 0.2476 0.3185 0.3659; 0.3322 0.7913 0.3604; 0.7774 0.5336 0.3240; 0.8717 0.0036 0.3181; 0.3415 0.8333 0.2576; 0.4195 0.3017 0.2529; 0.8600 0.0507 0.2203; 0.9553 0.5081 0.2165"}}, "run_times": ["a crystal's r²SCAN+rVV10 relaxation in VASP, with steps from PET-MAD (12 atoms): 473 s on 16 vCPUs (AMD EPYC).", "a search of the faces with the learned potential PET-MAD, 3 runs (72 atoms): 156 to 202 s each on 16 vCPUs (AMD EPYC, Intel Xeon).", "a film's r²SCAN+rVV10 relaxation in VASP, with steps from PET-MAD (72 atoms): 1,269 s on 16 vCPUs (Intel Xeon).", "relaxations with the learned potential PET-MAD, 2 runs (72 atoms): 24 to 37 s each on 8 vCPUs (AMD EPYC).", "a film's single points in VASP, in r²SCAN+rVV10, r²SCAN, PBEsol and the LDA, with Bader's charges by critic2 (72 atoms): 1,276 s on 16 vCPUs (AMD EPYC).", "a film's one-shot HSE06 single point in VASP, after one in r²SCAN+rVV10 (72 atoms): 1,433 s on 16 vCPUs (AMD EPYC).", "a crystal's single points in VASP, in r²SCAN+rVV10, r²SCAN, PBEsol and the LDA, with Bader's charges by critic2 (12 atoms): 161 s on 8 vCPUs (AMD EPYC).", "a crystal's one-shot HSE06 single point in VASP, after one in r²SCAN+rVV10, 2 runs (12 atoms): 135 to 168 s each on 8 vCPUs (AMD EPYC).", "a crystal's single points in VASP, in r²SCAN+rVV10, r²SCAN, PBEsol and the LDA, with Bader's charges by critic2 (12 atoms): 176 s on 16 vCPUs (AMD EPYC)."]}